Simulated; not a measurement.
{"formula": "Ca2CrAsO6", "space_group": "P2_1/m", "property": "band gap and magnetic moments under pressure", "method": {"name": "r²SCAN+U (U = 1 eV on Cr), from cells of slightly less and more volume with the shape and atoms relaxed, at 0 K", "program": "dft", "known_error": "In our tests of r²SCAN on nine mostly stiff crystals without moments, the gap's dE/d ln V was on average 1.0 eV from the measured one and its dE/dP 7 meV per GPa, though a soft crystal's error per GPa can be many times that, and those tests say nothing of a magnet's slopes."}, "notes": ["The remaining notes are on the crystal's structure and ground state.", "In our tests on oxides, the gap in r²SCAN with a U missed measured ones by 0.5 eV on average, and was about as often too wide as too narrow.", "r²SCAN+U can choose the wrong magnetic order, or give one to a crystal that really has none."], "structure": {"cell": {"a": 5.267, "b": 7.567, "c": 5.312, "beta": 90.02}, "sites": [["Ca", "2e", 0.0127, 0.25, 0.4541], ["Ca", "2e", 0.5003, 0.25, 0.9637], ["Cr", "2a", 0, 0, 0], ["As", "2d", 0.5, 0, 0.5], ["O", "2e", 0.5788, 0.25, 0.5156], ["O", "2e", 0.9373, 0.25, 0.0132], ["O", "4f", 0.2233, 0.0368, 0.6945], ["O", "4f", 0.3082, 0.0366, 0.2222]], "relaxed_in": "r²SCAN+U (U = 1 eV on Cr)", "starting_structure": "a guess, made by putting other elements into a known structure and scaling its cell"}, "values": {"gap_slope_with_pressure_meV_per_GPa": 12.1, "gap_slope_with_log_volume_eV": -2.21, "least_direct_gap_slope_with_log_volume_eV": -2.38, "log_moment_slope_with_log_volume": 0.18, "hydrostatic_bulk_modulus_GPa": 183}, "ground_state": {"method": "r²SCAN+U", "program": "dft", "energy_above_hull_meV_per_atom": 108, "band_gap_eV": 1.71, "magnetic_order": "antiferromagnetic"}, "notes_on_the_results": {"notes": ["With 2% less and more volume (steps of 0.02 in ln V), and the shape and atoms relaxed, in the same magnetic order, the pressure changes by +3.82 and −3.49 GPa, which is a bulk modulus of 183 GPa. Each 1% of volume changes a by 0.32%, b by 0.32% and c by 0.36%, and the angles too.", "The r²SCAN+U gap changes by +45 meV when squeezed and by −43 meV when stretched, so dE/d ln V is −2.21 eV and dE/dP is 12.1 meV per GPa.", "The least direct gap changes by +49 meV when squeezed and by −46 meV when stretched, so its dE/d ln V is −2.38 eV and its dE/dP is 13.0 meV per GPa.", "The integral of the spin density's size, which is 0.30 μB per atom, changes by −0.34% when squeezed and by +0.36% when stretched, so d ln m/d ln V is 0.18."]}, "run_times": {"this_property": ["r²SCAN+U relaxation in a fixed cell, 7 runs (20 atoms, 200 k-points, spin-polarised): from 35 s (1 step) to 66 s (4 steps) on 16 vCPUs (AMD EPYC), summing to 6.3 min.", "r²SCAN+U single point with band energies, 3 runs (20 atoms, 200 k-points, bands at 79 k-points, spin-polarised): 34 to 38 s each on 16 vCPUs (AMD EPYC), summing to 1.8 min.", "Together these used 2.2 vCPU-hours."]}}